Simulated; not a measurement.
{"formula": "BaSr2O", "space_group": "Fd-3m", "property": "Bader charges", "method": {"name": "r²SCAN+rVV10, with Bader's analysis of the density", "program": "our DFT code", "known_error": "In our tests on over 100 crystals, our DFT code's and VASP's mean charges of an element differed by 0.01 e in the median, and by about 0.3 e at most, in perchlorates, where our DFT code's match a calculation with all the electrons."}, "notes": ["A Bader charge is not an oxidation state: in a salt it's usually smaller, and in an alloy it also counts how the atoms share the space.", "Our own script averages the atoms' charges, and gives any maximum of the density on a bond between two like atoms of a non-metal or metalloid to those atoms.", "Electrons between the atoms, as in an electride, count as an atom's unless the density has a maximum there.", "The remaining notes are on the crystal's structure and ground state.", "r²SCAN+rVV10 can give a metal moments that are too large, or that the real one lacks, and can choose the wrong order."], "caution": "The crystal's structure or ground state is in some doubt; see the notes after the results.", "values": {"mean_charges_e": {"Ba": -0.2, "Sr": 0.92, "O": -1.63}, "mean_basin_volumes_Å3": {"Ba": 74.9, "Sr": 36.9, "O": 22.5}}, "structure": {"origin_choice": 2, "cell": {"a": 11.108}, "sites": [["Ba", "8a", 0.125, 0.125, 0.125], ["Sr", "16d", 0.5, 0.5, 0.5], ["O", "8b", 0.375, 0.375, 0.375]], "relaxed_in": "r²SCAN+rVV10", "starting_structure": "a calculated one from the Alexandria database"}, "ground_state": {"method": "r²SCAN+rVV10", "program": "our DFT code", "energy_above_hull_meV_per_atom": 159, "magnetic_order": "antiferromagnetic"}, "notes_on_the_results": {"notes": ["The remaining notes are on the crystal's structure and ground state.", "In its magnetic order, a distortion strains the crystal by up to 1.6% and shifts atoms by up to 0.06 Å, which is averaged out in the structure that is given."]}, "run_times": {"this_property": ["Our DFT code, r²SCAN+rVV10 single point with Bader charges, 2 runs (16 atoms, 256 k-points, spin-polarised): 2.5 to 4.8 min each on 16 vCPUs (AMD EPYC)."]}}